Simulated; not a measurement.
{"fragment": "CNH2", "formula": "CH2N", "face": "CoSi(100)", "about": "Part of a network of reactions for the thermal atomic layer deposition of CoSi on itself. The slab was cut from the crystal at rev-vdW-DF2's lattice (a = 4.419 Å), and is 7.5 Å thick, with its lowest 50% of atoms held and Co and Si outermost. In rev-vdW-DF2 it had the lowest surface energy, by only 1 to 3%, of 29 endings of 6 low-index faces that aren't polar, each in its smallest cell, at chemical potentials midway between those of the film's equilibria with its two neighbouring solids. In rev-vdW-DF2's tests of this slab with Cl, CO and an adatom, a finer k-mesh than the energies' moved an energy of adsorption by up to 0.008 eV (0.5%), a wider cell (where the site was the same) by 0.005 eV (0.3%), and more held layers by 0.01 eV (0.7%), where the percentages are of those energies' mean size. The clean slab has no moment in rev-vdW-DF2, but r²SCAN+rVV10 has a magnetic state that is 20 meV an atom lower, which isn't used.", "method": "Plane-wave PAW DFT. rev-vdW-DF2 made the structures and vibrations, from starts that learned potentials proposed, and r²SCAN+rVV10, optB88-vdW and RPBE are single points on those structures. optB88-vdW is close kin to rev-vdW-DF2, so their agreement shows little, and RPBE has no dispersion, so it binds large fragments too weakly. A star marks what is adsorbed. Each fragment is alone in its cell on a clean face, where a film that grows is crowded and rough. Energies are electronic, with no zero-point energy unless they say so. The slab is Co48Si48, with its lowest 48 atoms held, in a cell of 1.17 nm² by 25 Å, with a dipole correction. Its k-mesh is 2×2 shifted for structures and 3×3 for energies, which are extrapolated from a Gaussian smearing of 0.2 eV. Each energy had a search for lower electronic states. rev-vdW-DF2's also tested for a magnet, and the other methods have spin only where it found one. Free molecules and solids were relaxed in rev-vdW-DF2 too, in cells and meshes of their own, and each method has one cutoff for them and the slab. Atoms count as bonded within 1.22 times the sum of their covalent radii plus 0.1 Å, and hollows of different stacking aren't told apart. Wavenumbers are with the slab held still, so by the reduced mass the stretch of a bond to one of its atoms is too low, by up to about half where that atom is much the lighter.", "search": "The learned potential PET-MAD relaxed 40 starts, which were made by docking it at random sites. It then tried 16 changes to the lowest. Another learned potential relaxed 96 more starts. DFT relaxed 5 of the proposed structures.", "known_errors": ["Against 9 binding energies of H, O and small molecules on Ru, Rh and Ir, derived from measurements, the mean absolute error was 0.33 eV (29% of the mean size) in rev-vdW-DF2, 0.49 (43%) in r²SCAN+rVV10, 0.33 (29%) in optB88-vdW and 0.29 (25%) in RPBE. In rev-vdW-DF2, all of them were too strong. RPBE's error is mostly that of NH₃ and two alkanes, which it binds too weakly or not at all. In rev-vdW-DF2, 7 differences between them of over 0.2 eV (0.61 on average) were 25% off, and 100% had the right sign. So rev-vdW-DF2 missed our pass mark (0.2 eV and 25%, with differences under 50% off and 85% right in sign). Trends between faces are barely tested. No measured case had a halogen, a precursor or a large ligand, or was on Mo or a compound.", "A random 75 early fragments were searched again, about three times as hard and from another seed. In rev-vdW-DF2 that found a state over 0.1 eV lower (3% of a mean formation energy) in 6 of them, by at most 0.8 eV. The larger ones among them had had about 50 to 65 starts on PET-MAD, where later ones have 112."], "formation_energy_eV": {"reaction": "CH4(g) + NH3(g) → CNH2* + 2.5 H2(g)", "rev-vdW-DF2": 1.61, "r²SCAN+rVV10": 1.79, "optB88-vdW": 1.59, "RPBE": 2.2, "range": "0.61 eV, 34% of their mean size (0.20 eV without RPBE)", "signs": "agree"}, "in_rev-vdW-DF2": {"bonded": "C to 1 Co and 1 Si", "bonds_to_the_slab_Å": {"C1–Co(s)": [1.82], "C1–Si(s)": [1.87]}, "own_bonds_Å": {"C1–N2": 1.32, "N2–H3": 1.02, "N2–H4": 1.02}, "bader_charge_e": -0.64, "bader_charges_e": {"C1": -0.29, "N2": -1.14, "H3": 0.4, "H4": 0.4}, "work_function_eV": {"clean": 4.79, "with_it": 4.01}, "d_band_centre_of_the_bonded_atoms_when_clean_eV": -1.05, "largest_move_of_a_slab_atom_Å": 0.21, "wavenumbers_cm-1": "54 174 384 415 518 533 573 1126 1409 1590 3371 3474", "poses_and_their_eV_above_it_on_the_structures_mesh": [["C to 1 Co and 1 Si", 0.0], ["C to 2 Co and 1 Si; N to 1 Co", 0.15], ["C to 2 Co and 2 Si; N to 1 Co", 0.18], ["C to 2 Co and 1 Si", 0.33]], "structure_Å": "C1 0.00 0.00 1.37; N2 -0.03 -0.07 2.69; H3 0.74 -0.48 3.21; H4 -0.83 0.26 3.23; Si(s) -1.19 0.71 0.11; Co(s) 1.13 -0.45 0.02"}, "run_times": ["a search for a fragment's poses with the learned potential PET-MAD (100 atoms): 234 s on 16 vCPUs (AMD EPYC).", "relaxations with a learned potential, and not DFT (100 atoms): 10 s on one shared H100.", "rev-vdW-DF2 relaxation of a slab, 6 runs (96 to 100 atoms): 26 to 183 s each on 16 vCPUs (AMD EPYC).", "rev-vdW-DF2 single point on a slab, with a search for lower electronic states, 3 runs (96 to 100 atoms): 18 to 740 s each on 16 vCPUs (AMD EPYC).", "r²SCAN+rVV10 single point on a slab, with a search for lower electronic states, 2 runs (96 to 100 atoms): 173 to 247 s each on 16 vCPUs (AMD EPYC).", "optB88-vdW single point on a slab, with a search for lower electronic states, 2 runs (96 to 100 atoms): 42 to 70 s each on 16 vCPUs (AMD EPYC).", "RPBE single point on a slab, with a search for lower electronic states, 2 runs (96 to 100 atoms): 36 to 71 s each on 16 vCPUs (AMD EPYC).", "rev-vdW-DF2 force constants of an adsorbate by finite differences in the DFT code (100 atoms): 720 s on 16 vCPUs (AMD EPYC)."]}